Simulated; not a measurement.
{"material": "YCu₅ on O-terminated diamond(001)", "family": "contacts to diamond", "design": {"semiconductor": "diamond", "face": "(001)", "contact": "YCu5", "termination": "O"}, "name": "YCu₅ on O-terminated diamond(001)", "semiconductor": "diamond", "semiconductor_face": "(001)", "contact": "YCu5", "contact_structure": "relaxed from COD 2106139", "contact_space_group": "P6/mmm", "spin": "none, so any magnetic order is left out", "terminating_element": "O", "segregated_element": null, "method": "Periodic cells of alternating semiconductor and contact, each with two interfaces and its own orientation of the contact, which takes the strain. The learned potential PET-MAD chose each cell's endings and arrangement. Our DFT code then relaxed all but the semiconductor's middle in r²SCAN (PAW, 480 eV). A barrier joins r²SCAN's Fermi level to the bulk's HSE06 band edges through the electrostatic potential in that middle, with spin–orbit coupling in the valence edge. It and the interface energy are means of the cell's two interfaces. The interface energy is against the bulk semiconductor and the strained contact, whose strain energy is the learned potential's, at the chemical potentials given, which are in the middle of any range that is left free, and against the pure element for any added atoms. That with no reservoir has each cell at the potentials that favour it least, of those that the two crystals allow. A relaxation has settled once its forces are under 0.12 eV/Å and the next step promises under 0.03 eV, or once they are under 0.35 eV/Å and two steps have gained under 0.03 eV.", "check_against_measurements": {"summary": "This method failed its comparison with measurements on such contacts. Against published hole barriers of 38 contacts on bare or terminated diamond, it was 0.62 eV off (root mean square), and 0.31 eV too high on average. The difference between two contacts or terminations was 0.66 eV off, which ties with the 0.67 eV of predicting none. Compounds and interface energies are unchecked. That comparison came before terminated faces were made to keep their order, and a rerun of most of those cases was no better. The calculated gap is 5.30 eV, against a measured 5.47 (as quoted by Baumann and Nemanich, Journal of Applied Physics 83, 2072, 1998). So these values are this method's, and aren't known to be a real contact's.", "properties": {}}, "notes": ["with one cell, the barrier is that of the arrangement found, and another search could give a different one", "the interface energy includes the added atoms' binding, against their own gas or crystal, so it can be negative", "every interface is clean and at 0 K; the search lets the outer 3 to 4 Å of each crystal mix, which for a reactive metal can take up most or all of the contact, as that may be only 11 Å thick", "the search is short and can miss the lowest arrangement, and the barriers have no image lowering or band bending", "the k-mesh is shifted to leave out the zone's centre, so states at a band's very edge aren't sampled; a negative barrier means that the Fermi level lies in the band, and its size is rough", "VASP supplied the band edges' small steps from the k-mesh to the true extrema, and the spin–orbit shift", "each face has one terminating atom for each of its outer atoms, and the search favoured arrangements that keep that layer on it under the contact"], "caution": "Some of these results are doubtful; see the notes after them.", "electron_barrier_eV": 4.81, "hole_barrier_eV": 0.49, "hse06_band_gap_eV": 5.3, "interface_energy_J_per_m2": -4.81, "interface_energy_with_no_reservoir_J_per_m2": -4.61, "values_are": "means over the cells", "cells_without_a_result": 0, "barrier_standard_error_eV": 0.52, "barrier_standard_error_is": "from the 0.52 eV by which such a contact's cells usually scatter", "chemical_potentials_against_the_elements_eV": {"C": 0.0, "Y": -0.6, "Cu": -0.12}, "cells": [{"contact_face": "(10-10)", "contact_strains_percent": [0.8, -6.5], "area_angstrom2": 38.0, "formula": "C132Cu32O12Y8", "electron_barrier_eV": 4.81, "hole_barrier_eV": 0.49, "interface_energy_J_per_m2": -4.81, "k_mesh": [6, 4, 1], "largest_force_eV_per_angstrom": 0.251, "relaxation_settled": true, "thickest_mixed_layer_angstrom": 0.0, "contact_atoms": 40, "contact_atoms_over_3.6_angstrom_from_the_semiconductors": 32, "structure_from_the_learned_potential": {"lattice_angstrom": [[5.035, 0.0, 0.0], [0.0, 7.553, 0.0], [2.512, -2.516, 37.389]], "species": ["Cu", "Cu", "Cu", "Cu", "Cu", "Cu", "Cu", "Cu", "Cu", "Cu", "Y", "Y", "O", "O", "O", "O", "O", "O", "C", "C", "C", "C", "C", "C", "C", "C", "C", "C", "C", "C", "C", "C", "C", "C", "C", "C", "C", "C", "C", "C", "C", "C", "C", "C", "C", "C", "C", "C", "C", "C", "C", "C", "C", "C", "C", "C", "C", "C", "C", "C", "C", "C", "C", "C", "C", "C", "C", "C", "C", "C", "C", "C", "C", "C", "C", "C", "C", "C", "C", "C", "C", "C", "C", "C", "C", "C", "C", "C", "C", "C", "C", "C", "C", "C", "C", "C", "C", "C", "C", "C", "C", "C", "C", "C", "C", "C", "C", "C", "C", "C", "C", "C", "C", "C", "C", "C", "C", "C", "C", "C", "C", "C", "C", "C", "C", "C", "C", "C", "C", "C", "C", "C", "C", "C", "C", "C", "C", "C", "C", "C", "C", "C", "C", "C", "C", "C", "C", "C", "C", "C", "O", "O", "O", "O", "O", "O", "Y", "Y", "Cu", "Cu", "Cu", "Cu", "Cu", "Cu", "Cu", "Cu", "Cu", "Cu", "Y", "Y", "Cu", "Cu", "Cu", "Cu", "Cu", "Cu", "Cu", "Cu", "Cu", "Cu", "Y", "Y", "Cu", "Cu"], "cartesian_positions_angstrom": [[2.527, 5.668, -14.502], [2.531, 1.878, -14.501], [1.256, 3.772, -13.838], [3.801, 3.775, -13.835], [3.768, 7.55, -13.718], [1.29, -0.001, -13.72], [0.013, 5.688, -13.158], [5.045, 1.859, -13.154], [0.013, 3.775, -11.704], [0.006, -0.007, -11.429], [2.531, 5.442, -11.36], [2.531, 2.104, -11.358], [1.323, 3.771, -10.223], [3.74, 3.77, -10.22], [1.213, 1.193, -10.111], [1.217, 6.346, -10.104], [3.85, 6.344, -10.104], [3.849, 1.194, -10.108], [0.848, 3.773, -8.909], [4.217, 3.77, -8.905], [0.833, 6.309, -8.823], [0.833, 1.236, -8.829], [4.232, 6.302, -8.822], [4.23, 1.243, -8.828], [3.869, 5.025, -8.043], [3.884, 2.514, -8.037], [1.184, 5.027, -8.042], [1.2, 2.513, -8.041], [1.193, 7.549, -7.993], [3.884, -0.002, -7.994], [2.543, 2.523, -7.219], [2.528, 5.027, -7.229], [2.534, 0.004, -7.192], [0.009, 5.022, -7.062], [5.058, 2.52, -7.061], [0.022, 7.545, -7.025], [2.522, 3.78, -6.292], [2.524, 6.282, -6.291], [2.524, 1.268, -6.284], [0.012, 3.769, -6.197], [0.021, 1.257, -6.178], [0.009, 6.282, -6.182], [3.77, 3.772, -5.35], [1.281, 3.779, -5.345], [1.292, 1.256, -5.332], [1.284, 6.278, -5.34], [3.769, 6.285, -5.347], [3.771, 1.264, -5.346], [1.274, 7.542, -4.453], [3.762, 7.552, -4.456], [3.766, 5.034, -4.456], [1.271, 5.029, -4.446], [1.278, 2.517, -4.456], [3.757, 2.511, -4.451], [2.518, 0.0, -3.561], [2.518, 2.518, -3.561], [2.518, 5.036, -3.561], [0.0, 0.0, -3.561], [0.0, 2.518, -3.561], [0.0, 5.036, -3.561], [2.518, 1.259, -2.67], [2.518, 3.777, -2.67], [2.518, 6.294, -2.67], [0.0, 1.259, -2.67], [0.0, 3.777, -2.67], [5.036, 6.294, -2.67], [3.777, 6.294, -1.78], [3.777, 1.259, -1.78], [3.777, 3.777, -1.78], [1.259, 6.294, -1.78], [1.259, 1.259, -1.78], [1.259, 3.777, -1.78], [3.777, 7.553, -0.89], [3.777, 2.518, -0.89], [3.777, 5.036, -0.89], [1.259, 7.553, -0.89], [1.259, 2.518, -0.89], [1.259, 5.036, -0.89], [0.0, 5.036, 0.0], [0.0, 0.0, 0.0], [0.0, 2.518, 0.0], [2.518, 5.036, 0.0], [2.518, 0.0, 0.0], [2.518, 2.518, 0.0], [0.0, 6.294, 0.89], [0.0, 1.259, 0.89], [0.0, 3.777, 0.89], [2.518, 6.294, 0.89], [2.518, 1.259, 0.89], [2.518, 3.777, 0.89], [1.259, 3.777, 1.78], [1.259, 6.294, 1.78], [1.259, 1.259, 1.78], [3.777, 3.777, 1.78], [3.777, 6.294, 1.78], [3.777, 1.259, 1.78], [1.259, 5.036, 2.67], [1.259, 7.553, 2.67], [1.259, 2.518, 2.67], [3.777, 5.036, 2.67], [3.777, 7.553, 2.67], [3.777, 2.518, 2.67], [2.518, 2.518, 3.561], [2.518, 5.036, 3.561], [2.518, 0.0, 3.561], [5.036, 2.518, 3.561], [5.036, 5.036, 3.561], [5.036, 0.0, 3.561], [2.519, 6.292, 4.444], [2.516, 1.255, 4.443], [2.512, 3.781, 4.446], [0.004, 3.778, 4.447], [-0.0, 6.296, 4.45], [5.034, 1.255, 4.452], [3.765, 3.781, 5.332], [3.767, 6.297, 5.339], [1.269, 1.262, 5.34], [1.27, 6.291, 5.338], [1.266, 3.775, 5.342], [3.762, 1.255, 5.337], [1.272, 2.523, 6.226], [3.76, 2.527, 6.216], [1.278, -0.006, 6.22], [3.753, 7.548, 6.227], [1.266, 5.036, 6.227], [3.761, 5.036, 6.223], [-0.004, 2.519, 7.06], [-0.001, 7.542, 7.056], [-0.007, 5.034, 7.064], [2.516, 2.525, 7.158], [2.514, -0.009, 7.168], [2.518, 5.02, 7.161], [-0.005, 1.252, 7.894], [0.002, 6.278, 7.934], [-0.001, 3.787, 7.93], [2.506, 1.259, 8.069], [2.51, 3.777, 8.106], [2.52, 6.28, 8.092], [3.858, 1.252, 8.859], [1.166, 1.251, 8.863], [3.862, 6.281, 8.916], [1.178, 6.285, 8.914], [1.166, 3.778, 8.923], [3.862, 3.772, 8.918], [4.223, 2.487, 9.697], [0.812, 2.492, 9.689], [4.215, 0.013, 9.691], [0.813, 0.012, 9.691], [0.83, 5.036, 9.777], [4.207, 5.027, 9.777], [3.832, 2.46, 10.975], [3.83, 0.048, 10.972], [1.192, 2.466, 10.969], [1.201, 0.05, 10.971], [1.303, 5.035, 11.09], [3.725, 5.032, 11.089], [2.512, 3.366, 12.225], [2.512, 6.708, 12.231], [5.026, 1.257, 12.282], [-0.005, 5.035, 12.574], [-0.002, 3.12, 14.025], [5.032, 6.95, 14.028], [3.754, 1.26, 14.59], [1.277, 1.258, 14.588], [1.243, 5.035, 14.709], [3.788, 5.035, 14.71], [2.515, 3.14, 15.371], [2.517, 6.93, 15.374], [0.002, 3.146, 16.921], [0.003, 6.926, 16.921], [2.518, 1.26, 16.864], [2.518, 5.035, 16.891], [2.522, 3.144, 18.385], [2.521, 6.925, 18.384], [1.263, 1.259, 19.128], [1.263, 5.035, 19.136], [3.781, 1.258, 19.129], [3.781, 5.035, 19.138], [0.004, 3.149, 19.88], [0.006, 6.92, 19.88], [2.523, 3.149, 21.338], [2.526, 6.92, 21.338], [0.006, 1.258, 21.374], [0.005, 5.035, 21.399]]}, "structure_relaxed_in_r2scan": {"lattice_angstrom": [[5.035, 0.0, 0.0], [0.0, 7.553, 0.0], [2.524, -2.517, 37.474]], "species": ["Cu", "Cu", "Cu", "Cu", "Cu", "Cu", "Cu", "Cu", "Cu", "Cu", "Y", "Y", "O", "O", "O", "O", "O", "O", "C", "C", "C", "C", "C", "C", "C", "C", "C", "C", "C", "C", "C", "C", "C", "C", "C", "C", "C", "C", "C", "C", "C", "C", "C", "C", "C", "C", "C", "C", "C", "C", "C", "C", "C", "C", "C", "C", "C", "C", "C", "C", "C", "C", "C", "C", "C", "C", "C", "C", "C", "C", "C", "C", "C", "C", "C", "C", "C", "C", "C", "C", "C", "C", "C", "C", "C", "C", "C", "C", "C", "C", "C", "C", "C", "C", "C", "C", "C", "C", "C", "C", "C", "C", "C", "C", "C", "C", "C", "C", "C", "C", "C", "C", "C", "C", "C", "C", "C", "C", "C", "C", "C", "C", "C", "C", "C", "C", "C", "C", "C", "C", "C", "C", "C", "C", "C", "C", "C", "C", "C", "C", "C", "C", "C", "C", "C", "C", "C", "C", "C", "C", "O", "O", "O", "O", "O", "O", "Y", "Y", "Cu", "Cu", "Cu", "Cu", "Cu", "Cu", "Cu", "Cu", "Cu", "Cu", "Y", "Y", "Cu", "Cu", "Cu", "Cu", "Cu", "Cu", "Cu", "Cu", "Cu", "Cu", "Y", "Y", "Cu", "Cu"], "cartesian_positions_angstrom": [[2.515, 5.67, -14.511], [2.517, 1.879, -14.506], [1.235, 3.774, -13.832], [3.796, 3.775, -13.833], [3.758, 7.551, -13.721], [1.273, -0.002, -13.722], [-0.002, 5.688, -13.135], [5.032, 1.861, -13.133], [-0.003, 3.776, -11.662], [-0.002, 0.0, -11.425], [2.514, 5.415, -11.32], [2.514, 2.135, -11.317], [1.293, 3.774, -10.204], [3.735, 3.775, -10.205], [1.199, 1.21, -10.108], [1.199, 6.336, -10.11], [3.831, 6.338, -10.114], [3.828, 1.208, -10.108], [0.82, 3.773, -8.876], [4.209, 3.773, -8.878], [0.812, 6.308, -8.818], [0.817, 1.238, -8.815], [4.213, 6.307, -8.821], [4.218, 1.238, -8.816], [3.855, 5.03, -8.032], [3.855, 2.517, -8.034], [1.173, 5.031, -8.033], [1.174, 2.516, -8.029], [1.176, 7.548, -7.987], [3.852, -0.006, -7.989], [2.516, 2.521, -7.215], [2.513, 5.026, -7.215], [2.514, -0.0, -7.192], [-0.003, 5.022, -7.043], [5.03, 2.521, -7.041], [-0.004, 7.55, -7.016], [2.516, 3.773, -6.282], [2.521, 6.289, -6.281], [2.516, 1.261, -6.278], [-0.002, 3.773, -6.183], [0.001, 1.257, -6.175], [-0.002, 6.286, -6.178], [3.763, 3.777, -5.34], [1.268, 3.771, -5.341], [1.272, 1.26, -5.335], [1.272, 6.289, -5.341], [3.763, 6.288, -5.338], [3.764, 1.258, -5.338], [1.27, 7.55, -4.449], [3.765, 7.548, -4.449], [3.764, 5.035, -4.45], [1.272, 5.032, -4.453], [1.271, 2.515, -4.449], [3.764, 2.515, -4.452], [2.518, 0.0, -3.561], [2.518, 2.518, -3.561], [2.518, 5.036, -3.561], [0.0, 0.0, -3.561], [0.0, 2.518, -3.561], [0.0, 5.036, -3.561], [2.518, 1.259, -2.67], [2.518, 3.777, -2.67], [2.518, 6.294, -2.67], [0.0, 1.259, -2.67], [0.0, 3.777, -2.67], [5.036, 6.294, -2.67], [3.777, 6.294, -1.78], [3.777, 1.259, -1.78], [3.777, 3.777, -1.78], [1.259, 6.294, -1.78], [1.259, 1.259, -1.78], [1.259, 3.777, -1.78], [3.777, 7.553, -0.89], [3.777, 2.518, -0.89], [3.777, 5.036, -0.89], [1.259, 7.553, -0.89], [1.259, 2.518, -0.89], [1.259, 5.036, -0.89], [0.0, 5.036, 0.0], [0.0, 0.0, 0.0], [0.0, 2.518, 0.0], [2.518, 5.036, 0.0], [2.518, 0.0, 0.0], [2.518, 2.518, 0.0], [0.0, 6.294, 0.89], [0.0, 1.259, 0.89], [0.0, 3.777, 0.89], [2.518, 6.294, 0.89], [2.518, 1.259, 0.89], [2.518, 3.777, 0.89], [1.259, 3.777, 1.78], [1.259, 6.294, 1.78], [1.259, 1.259, 1.78], [3.777, 3.777, 1.78], [3.777, 6.294, 1.78], [3.777, 1.259, 1.78], [1.259, 5.036, 2.67], [1.259, 7.553, 2.67], [1.259, 2.518, 2.67], [3.777, 5.036, 2.67], [3.777, 7.553, 2.67], [3.777, 2.518, 2.67], [2.518, 2.518, 3.561], [2.518, 5.036, 3.561], [2.518, 0.0, 3.561], [5.036, 2.518, 3.561], [5.036, 5.036, 3.561], [5.036, 0.0, 3.561], [2.519, 6.294, 4.446], [2.52, 1.26, 4.448], [2.519, 3.777, 4.445], [0.001, 3.778, 4.454], [0.0, 6.292, 4.454], [5.035, 1.26, 4.454], [3.764, 3.778, 5.339], [3.765, 6.297, 5.34], [1.271, 1.26, 5.341], [1.273, 6.293, 5.34], [1.273, 3.776, 5.339], [3.766, 1.259, 5.342], [1.275, 2.522, 6.236], [3.763, 2.523, 6.23], [1.275, -0.004, 6.232], [3.764, 7.549, 6.232], [1.274, 5.034, 6.234], [3.763, 5.037, 6.229], [-0.002, 2.524, 7.072], [0.001, 7.545, 7.068], [-0.001, 5.035, 7.074], [2.522, 2.525, 7.177], [2.52, -0.01, 7.175], [2.52, 5.033, 7.176], [0.0, 1.256, 7.909], [0.002, 6.283, 7.939], [-0.0, 3.788, 7.942], [2.52, 1.257, 8.082], [2.519, 3.786, 8.111], [2.522, 6.283, 8.109], [3.857, 1.256, 8.887], [1.181, 1.259, 8.884], [3.86, 6.288, 8.93], [1.183, 6.291, 8.926], [1.18, 3.782, 8.929], [3.857, 3.776, 8.931], [4.22, 2.499, 9.715], [0.818, 2.503, 9.715], [4.22, 0.013, 9.715], [0.818, 0.014, 9.713], [0.827, 5.038, 9.776], [4.218, 5.032, 9.774], [3.834, 2.47, 11.007], [3.835, 0.046, 11.007], [1.203, 2.472, 11.008], [1.204, 0.044, 11.006], [1.3, 5.035, 11.103], [3.74, 5.034, 11.1], [2.52, 3.394, 12.216], [2.519, 6.675, 12.215], [5.037, 1.256, 12.323], [0.001, 5.034, 12.557], [0.001, 3.121, 14.026], [5.037, 6.948, 14.026], [3.761, 1.258, 14.611], [1.277, 1.259, 14.613], [1.239, 5.034, 14.724], [3.8, 5.035, 14.724], [2.52, 3.14, 15.399], [2.52, 6.93, 15.395], [0.004, 3.137, 16.911], [0.003, 6.933, 16.914], [2.52, 1.256, 16.9], [2.52, 5.037, 16.921], [2.522, 3.144, 18.405], [2.521, 6.925, 18.412], [1.262, 1.26, 19.173], [1.264, 5.033, 19.183], [3.782, 1.259, 19.173], [3.78, 5.034, 19.183], [0.003, 3.148, 19.95], [0.004, 6.921, 19.944], [2.522, 3.156, 21.446], [2.522, 6.915, 21.444], [0.004, 1.255, 21.438], [0.004, 5.037, 21.458]]}}], "notes_on_the_results": {"notes": ["at hole barriers under 0.59 eV the Fermi level is inside r²SCAN's own valence band, whose holes may hold the barrier up", "the search could add or remove atoms at the chemical potentials given, as if from a reservoir, and the interface energy includes what that gained; had the two crystals been their only source, with pure elements left over, the same cells would give −4.61 J/m², or less if those elements reacted in turn"]}, "run_times": ["structure search with the learned potential PET-MAD (184 atoms): 1,519 s on 16 vCPUs (AMD EPYC).", "r²SCAN relaxation in our DFT code (184 atoms): 398 s on 16 vCPUs (AMD EPYC).", "r²SCAN single point in our DFT code (184 atoms): 1,034 s on 16 vCPUs (Intel Xeon)."]}